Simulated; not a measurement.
{"formula": "CoGa4Al", "space_group": "I4/mcm", "property": "electron–phonon coupling and superconductivity", "method": {"name": "Harmonic phonons and their coupling to the electrons by linear response in r²SCAN, without spin–orbit coupling, and then the isotropic Eliashberg equations, with an assumed μ* of 0.13, the conventional value (arXiv:cond-mat/9604124), which we take at the phonons' root mean square energy", "program": "dft", "known_error": "In our tests on 39 superconductors it gave 0.3 to 5.5 times the measured transition temperature, and typically 1.3 times, on 20 its λ was typically 1.5 times the value inferred from experiment, and a few metals that hardly superconduct, or don't, got transitions of up to 12 K."}, "notes": ["The mesh of phonons stands for a supercell 13 Å wide. The electrons' smearing of 0.4 eV, with which the phonons were calculated, can hide a weak charge-density wave. For the sums over the Fermi surface, the phonons and their coupling were interpolated onto a much denser mesh.", "Our own script gets the gap at 0 K, which is Δ and not 2Δ, from the isotropic transition by Mitrović's fit, the coherence length from that gap, and the penetration depth from λ and the plasma energy, as means over directions for a crystal without defects.", "The remaining notes are on the crystal's structure and ground state.", "r²SCAN puts the magnetic metals Cr, Fe and Co too low in energy beside many of their compounds, so one that has been made can seem unstable, most of all where that element is among its competing phases."], "structure": {"cell": {"a": 6.283, "c": 9.33}, "sites": [["Co", "4a", 0, 0, 0.25], ["Ga", "16l", 0.1554, 0.6554, 0.1441], ["Al", "4c", 0, 0, 0]], "relaxed_in": "r²SCAN", "starting_structure": "a calculated one from the Alexandria database"}, "values": {"electron_phonon_coupling_lambda": 0.67, "lambda_by_the_element_that_moves": {"Co": 0.07, "Ga": 0.54, "Al": 0.06}, "three_lowest_branches_share_of_lambda_percent": 23, "most_strongly_coupled_share_of_the_zone_that_gives_half_of_lambda_percent": 43, "superconducting_temperature_K": 3.3, "superconducting_temperature_at_other_mu_star_K": {"0.10": 4.6, "0.16": 2.2}, "superconducting_temperature_anisotropic_K": 3.7, "superconducting_temperature_by_mcmillans_formula_K": 3.7, "superconducting_temperature_by_allen_and_dynes_formula_K": 3.8, "superconducting_gap_meV": 0.51, "gap_spread_percent": 55, "london_penetration_depth_nm": 87, "coherence_length_nm": 90, "sommerfeld_coefficient_with_phonon_enhancement_mJ_per_K2_per_mol_of_formula_units": 8.8, "states_of_both_spins_at_fermi_level_per_eV_per_atom": 0.37, "plasma_energy_eV": 2.9, "root_mean_square_fermi_speed_1e6_m_per_s": 0.37, "coupling_weighted_logarithmic_mean_phonon_energy_meV": 14, "coupling_weighted_root_mean_square_phonon_energy_meV": 17, "lambda_times_mean_square_phonon_energy_meV2": 200, "phonon_energy_below_which_half_of_lambda_lies_meV": 14, "highest_phonon_energy_meV": 53}, "ground_state": {"method": "r²SCAN", "program": "dft", "energy_above_hull_meV_per_atom": 36, "magnetic_order": "none"}, "notes_on_the_results": {"notes": ["The anisotropic transition temperature is from equations that let the gap vary over the Fermi surface, and follow the density of states away from the Fermi level. At a quarter of that temperature, the middle 90% of the states at the Fermi level have gaps of 0.37 to 0.67 meV, a spread of 55% of their mean.", "With an eighth of the points on the mesh for the Fermi surface, λ comes out within 1%, and the transition within 0.1 K. The full mesh's density of states is within 3% of the converged one. The phonons' own mesh wasn't refined."]}, "run_times": {"this_property": ["r²SCAN single point, 2 runs (12 atoms): 6 s (75 k-points) and 16 s (8×8×8 k-mesh) on 4 vCPUs (Intel Xeon).", "r²SCAN relaxation (12 atoms, 5×5×5 k-mesh, 5 steps): 23 s on 4 vCPUs (Intel Xeon).", "r²SCAN relaxation, 2 runs (12 atoms): 3 s (200 k-points, 4 steps) and 17 s (8×8×8 k-mesh, 5 steps) on 16 vCPUs.", "r²SCAN DFPT electron–phonon coupling with its ground state, Boltzmann resistivity and Eliashberg equations (12 atoms, 6×6×6 k-mesh, 2×2×2 q-mesh, 14×14×14 fine k- and q-mesh): 25 min on 60 vCPUs (Intel Xeon).", "Together these used 25 vCPU-hours."]}}